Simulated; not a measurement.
{"material": "amorphous Sc₀.₇Si₀.₃O₁.₆₅ on Ge", "family": "amorphous insulators on silicon, germanium and other cubic channels", "design": {"channel": "Ge", "host": "Sc", "guest": "Si", "share": 0.3, "nitrogen": 0}, "what": "one periodic stack of amorphous Sc₀.₇Si₀.₃O₁.₆₅ and Ge(001), with two interfaces", "formula": "Sc36Ge88O100Si15", "method": "A stack is periodic, with two abrupt interfaces on Ge(001), and has no native oxide, interlayer, hydrogen or fixed charge. The insulator has just enough extra anions to take the electrons of the faces' cut bonds. The insulator was melted and quenched between the faces by the learned potential PET-MAD, with every mass set to 25 u, under restraints that keep the channel whole, its back bonds free of anions, the anions apart and the film unpolarised. Then r²SCAN relaxed it for up to about eight steps at one k-point, with the channel's inner planes held, and lined up the two sides by the potentials at their atoms. The insulator's edges are medians over 6 cells of the glass alone, which PET-MAD quenched and r²SCAN relaxed. They are from PBE0 with 1/ε∞ of exact exchange, in one snapshot of PET-MAD's zero-point and 300 K vibrations. The channel's edges are HSE06's at r²SCAN's lattice, with the valence edge raised as spin–orbit coupling raises r²SCAN's. The code is our DFT code, but for the channel's lattice and spin–orbit shift and the glass's ε∞, which are VASP's.", "check_against_measurements": {"summary": "This method failed its check, against internal photoemission from one group on 12 channels and photoemission from seven groups on silicon. Between channels, a change in the insulator's conduction edge over the channel's valence edge was 0.68 eV off (root mean square), where 0.5 was allowed and predicting no change gives 0.70. A change of insulator was 0.69 eV off for electrons, against 0.64, and 0.87 for holes, against 0.92. Without silica, both were about twice as far off as predicting no change. Against internal photoemission, the conduction edges of insulators other than silica lay 0.5 eV too low on silicon, on average, and 0.5 eV too high on germanium. Barriers for holes were 0.7 eV too high on average, and Al₂O₃'s and HfO₂'s on silicon 0.9 to 2.3 eV too high. Nine of the alloy channels weren't compared, SiGe among them. The channel's gap, which the barrier for electrons subtracts, is unchecked, as are the density, the permittivity and the bonds.", "properties": {}}, "caveats": ["The potential feels no long-range field, and it sets where the ions near the interface end up, and so the interface's dipole. Melting eight pairs again in r²SCAN moved their mean barriers by up to 0.7 eV, and the standard errors leave that out.", "A stack has a gap if r²SCAN gives it over 0.3 eV at its one k-point. The others are averaged in, and the mean is unsound if they are the majority.", "By our own rule, a cell is partly crystallised if its cations' strongest Bragg peak is over half a perfect crystal's. Glassy ones have 0.15 to 0.4 of it, and some lie between.", "The hybrid's gaps of these glasses can miss those of real films by about 2 eV either way. Silica's is 9.9 eV against a measured 8.9 (Afanas'ev and Stesmans, 2000)."], "this_stack": {"electron_barrier_ev": 2.99, "hole_barrier_ev": 3.231, "r2scan_gap_at_one_k_point_ev": 0.857}, "mean_of_all_stacks": {"electron_barrier_ev": 3.12, "hole_barrier_ev": 3.101, "percent_with_a_gap": 80.0}, "partly_crystallised": false, "strongest_bragg_peak_of_the_cations": 0.241, "mean_atom_of_the_channel_faces": {"bonds_to_insulator_anions": 2.062, "bonds_to_insulator_cations": 0.062, "bonds_along_the_face": 0.0, "share_with_under_four_bonds": 0.0}, "largest_force_left_ev_angstrom": 0.067, "quench_ps": 13.8, "structure_from_learned_potential": {"lattice_angstrom": [[11.361, 0.0, 0.0], [0.0, 11.361, 0.0], [0.0, 0.0, 33.573]], "sites_fractional": [["Ge", 0.0278, 0.0178, 0.4223], ["Ge", 0.2326, 0.2271, 0.4248], ["Ge", 0.9913, 0.4839, 0.4203], ["Ge", 0.2774, 0.7816, 0.4285], ["Ge", 0.4749, 0.002, 0.4249], ["Ge", 0.7732, 0.2733, 0.4215], ["Ge", 0.5236, 0.4984, 0.4257], ["Ge", 0.7324, 0.7314, 0.4309], ["Ge", 0.1276, 0.3688, 0.3807], ["Ge", 0.3666, 0.1223, 0.3784], ["Ge", 0.1372, 0.8779, 0.3812], ["Ge", 0.3779, 0.6254, 0.3874], ["Ge", 0.6298, 0.3748, 0.3782], ["Ge", 0.8817, 0.1255, 0.3821], ["Ge", 0.6238, 0.8803, 0.3883], ["Ge", 0.8728, 0.63, 0.3836], ["Ge", 0.0004, 0.2501, 0.3381], ["Ge", 0.2493, 0.9991, 0.3361], ["Ge", 0.0025, 0.7522, 0.3411], ["Ge", 0.2535, 0.5024, 0.3415], ["Ge", 0.4988, 0.2486, 0.339], ["Ge", 0.7498, 0.9989, 0.342], ["Ge", 0.5029, 0.7509, 0.3423], ["Ge", 0.7537, 0.505, 0.3382], ["Ge", 0.125, 0.125, 0.2961], ["Ge", 0.375, 0.375, 0.2961], ["Ge", 0.125, 0.625, 0.2961], ["Ge", 0.375, 0.875, 0.2961], ["Ge", 0.625, 0.125, 0.2961], ["Ge", 0.875, 0.375, 0.2961], ["Ge", 0.625, 0.625, 0.2961], ["Ge", 0.875, 0.875, 0.2961], ["Ge", 0.0, 0.0, 0.2538], ["Ge", 0.25, 0.25, 0.2538], ["Ge", 0.0, 0.5, 0.2538], ["Ge", 0.25, 0.75, 0.2538], ["Ge", 0.5, 0.0, 0.2538], ["Ge", 0.75, 0.25, 0.2538], ["Ge", 0.5, 0.5, 0.2538], ["Ge", 0.75, 0.75, 0.2538], ["Ge", 0.125, 0.375, 0.2115], ["Ge", 0.375, 0.125, 0.2115], ["Ge", 0.125, 0.875, 0.2115], ["Ge", 0.375, 0.625, 0.2115], ["Ge", 0.625, 0.375, 0.2115], ["Ge", 0.875, 0.125, 0.2115], ["Ge", 0.625, 0.875, 0.2115], ["Ge", 0.875, 0.625, 0.2115], ["Ge", 0.0, 0.25, 0.1692], ["Ge", 0.25, 0.0, 0.1692], ["Ge", 0.0, 0.75, 0.1692], ["Ge", 0.25, 0.5, 0.1692], ["Ge", 0.5, 0.25, 0.1692], ["Ge", 0.75, 0.0, 0.1692], ["Ge", 0.5, 0.75, 0.1692], ["Ge", 0.75, 0.5, 0.1692], ["Ge", 0.125, 0.125, 0.1269], ["Ge", 0.375, 0.375, 0.1269], ["Ge", 0.125, 0.625, 0.1269], ["Ge", 0.375, 0.875, 0.1269], ["Ge", 0.625, 0.125, 0.1269], ["Ge", 0.875, 0.375, 0.1269], ["Ge", 0.625, 0.625, 0.1269], ["Ge", 0.875, 0.875, 0.1269], ["Ge", 0.0078, 0.9939, 0.0851], ["Ge", 0.2562, 0.2463, 0.0852], ["Ge", 0.004, 0.4997, 0.0832], ["Ge", 0.2533, 0.7439, 0.083], ["Ge", 0.5059, 0.998, 0.0829], ["Ge", 0.7552, 0.2436, 0.0848], ["Ge", 0.4955, 0.5044, 0.083], ["Ge", 0.7454, 0.7535, 0.0827], ["Ge", 0.1461, 0.3836, 0.0422], ["Ge", 0.3623, 0.104, 0.0431], ["Ge", 0.1249, 0.8639, 0.042], ["Ge", 0.3778, 0.6344, 0.0352], ["Ge", 0.6155, 0.361, 0.0471], ["Ge", 0.8917, 0.1216, 0.0431], ["Ge", 0.6282, 0.8795, 0.035], ["Ge", 0.8687, 0.6215, 0.0438], ["Ge", 0.0595, 0.2227, 0.0057], ["Ge", 0.2402, 0.9775, 0.9918], ["Ge", 0.9782, 0.7579, 0.0013], ["Ge", 0.2865, 0.4746, 0.9921], ["Ge", 0.4838, 0.2408, 0.0043], ["Ge", 0.7848, 0.9905, 0.9951], ["Ge", 0.4711, 0.7917, 0.9896], ["Ge", 0.7492, 0.4773, 0.0093], ["Si", 0.6441, 0.8431, 0.8826], ["Sc", 0.4573, 0.314, 0.7379], ["O", 0.5112, 0.4586, 0.711], ["O", 0.1545, 0.0828, 0.7322], ["O", 0.8449, 0.3634, 0.9951], ["O", 0.3706, 0.9837, 0.7584], ["O", 0.5864, 0.2302, 0.7007], ["Sc", 0.4476, 0.066, 0.924], ["O", 0.7791, 0.0862, 0.685], ["O", 0.1284, 0.1081, 0.6537], ["O", 0.5976, 0.1344, 0.5325], ["O", 0.8182, 0.942, 0.7829], ["Sc", 0.6844, 0.5602, 0.5016], ["O", 0.6733, 0.3257, 0.8527], ["O", 0.1948, 0.3814, 0.5987], ["Sc", 0.3663, 0.5612, 0.7077], ["Sc", 0.1258, 0.1309, 0.9207], ["O", 0.6749, 0.6139, 0.6759], ["O", 0.6192, 0.6965, 0.7884], ["Si", 0.5406, 0.4662, 0.5767], ["Sc", 0.4771, 0.1789, 0.5787], ["Sc", 0.6176, 0.7865, 0.6897], ["O", 0.1756, 0.1284, 0.987], ["O", 0.603, 0.5783, 0.5538], ["O", 0.0482, 0.3293, 0.5192], ["Sc", 0.1775, 0.2003, 0.5119], ["Sc", 0.8626, 0.6309, 0.6947], ["O", 0.6899, 0.1189, 0.7575], ["O", 0.0214, 0.2433, 0.9535], ["O", 0.6748, 0.5388, 0.9698], ["O", 0.9801, 0.4879, 0.7208], ["Sc", 0.3166, 0.1928, 0.8498], ["Sc", 0.7112, 0.6467, 0.6178], ["Sc", 0.7037, 0.9976, 0.626], ["O", 0.2569, 0.4792, 0.9409], ["O", 0.8931, 0.3703, 0.4421], ["O", 0.5815, 0.1246, 0.6239], ["O", 0.6583, 0.8183, 0.6343], ["Si", 0.1424, 0.0119, 0.6897], ["O", 0.8038, 0.2858, 0.9044], ["Sc", 0.9097, 0.8792, 0.7352], ["O", 0.0729, 0.5454, 0.4589], ["O", 0.9994, 0.7233, 0.5054], ["O", 0.5295, 0.2907, 0.7913], ["O", 0.5749, 0.9739, 0.8037], ["Sc", 0.6078, 0.5967, 0.9223], ["Si", 0.4335, 0.9514, 0.8001], ["O", 0.9548, 0.9496, 0.5484], ["O", 0.3002, 0.4904, 0.6605], ["O", 0.3079, 0.1891, 0.5496], ["O", 0.6232, 0.4643, 0.6173], ["O", 0.0109, 0.2613, 0.7047], ["O", 0.4515, 0.7285, 0.7055], ["Si", 0.9128, 0.3616, 0.7155], ["Sc", 0.5462, 0.2544, 0.4906], ["O", 0.8989, 0.8871, 0.9777], ["O", 0.5342, 0.1708, 0.9602], ["Si", 0.3221, 0.4184, 0.6201], ["Si", 0.7072, 0.0229, 0.7946], ["O", 0.2411, 0.9137, 0.6858], ["O", 0.4055, 0.497, 0.5907], ["O", 0.3774, 0.8927, 0.4465], ["Sc", 0.0878, 0.4523, 0.558], ["O", 0.964, 0.9223, 0.4546], ["O", 0.2883, 0.2735, 0.4705], ["O", 0.3075, 0.1744, 0.9145], ["O", 0.2175, 0.7249, 0.4725], ["O", 0.3079, 0.4217, 0.7519], ["O", 0.8413, 0.1525, 0.54], ["O", 0.5087, 0.4625, 0.8975], ["O", 0.4179, 0.8061, 0.7988], ["Si", 0.6573, 0.1068, 0.709], ["O", 0.7886, 0.799, 0.708], ["O", 0.8113, 0.4601, 0.5211], ["Sc", 0.84, 0.6985, 0.8694], ["Sc", 0.3705, 0.3705, 0.9159], ["Sc", 0.6658, 0.1579, 0.8841], ["O", 0.7122, 0.9738, 0.5704], ["Sc", 0.6475, 0.4333, 0.675], ["O", 0.0379, 0.7182, 0.9558], ["O", 0.1724, 0.9564, 0.9418], ["O", 0.9815, 0.0312, 0.898], ["O", 0.5478, 0.7512, 0.8607], ["Sc", 0.1904, 0.2613, 0.7369], ["O", 0.9967, 0.7231, 0.7371], ["O", 0.7122, 0.7469, 0.9114], ["O", 0.1111, 0.6081, 0.7944], ["O", 0.3886, 0.9267, 0.9715], ["O", 0.4954, 0.7137, 0.9466], ["O", 0.5353, 0.3417, 0.5527], ["O", 0.7756, 0.5237, 0.8866], ["Sc", 0.2236, 0.1737, 0.6038], ["Si", 0.1236, 0.7098, 0.7598], ["O", 0.751, 0.9809, 0.4933], ["O", 0.0754, 0.1407, 0.5662], ["O", 0.3988, 0.3589, 0.9808], ["O", 0.8372, 0.6272, 0.8146], ["O", 0.5062, 0.1206, 0.4559], ["O", 0.4306, 0.5796, 0.8184], ["O", 0.6331, 0.6071, 0.439], ["Sc", 0.9181, 0.9656, 0.8468], ["O", 0.7567, 0.8673, 0.8535], ["Sc", 0.9547, 0.4981, 0.7825], ["O", 0.8586, 0.334, 0.7604], ["O", 0.5426, 0.435, 0.4739], ["O", 0.8686, 0.6294, 0.6354], ["Sc", 0.5132, 0.4201, 0.8375], ["O", 0.7631, 0.0815, 0.9531], ["O", 0.3834, 0.2878, 0.6258], ["O", 0.8102, 0.3693, 0.6826], ["O", 0.5726, 0.9966, 0.6962], ["O", 0.9763, 0.8077, 0.8716], ["O", 0.6603, 0.4752, 0.8017], ["O", 0.3566, 0.0713, 0.6175], ["O", 0.7497, 0.1098, 0.8312], ["O", 0.763, 0.7229, 0.4828], ["O", 0.0949, 0.3804, 0.7891], ["Sc", 0.8707, 0.3137, 0.5044], ["Si", 0.5017, 0.703, 0.8171], ["Sc", 0.4419, 0.1282, 0.6641], ["Sc", 0.3265, 0.8308, 0.7282], ["O", 0.4992, 0.1792, 0.8773], ["Sc", 0.0229, 0.8723, 0.9255], ["Si", 0.7192, 0.0558, 0.5313], ["O", 0.1619, 0.8443, 0.772], ["O", 0.2235, 0.1974, 0.7947], ["O", 0.1596, 0.5734, 0.5299], ["O", 0.3466, 0.0142, 0.8325], ["Si", 0.9456, 0.0764, 0.5676], ["Sc", 0.2436, 0.4739, 0.8028], ["O", 0.7219, 0.2529, 0.4711], ["Sc", 0.045, 0.2387, 0.8224], ["Si", 0.7211, 0.5955, 0.7867], ["O", 0.1399, 0.2187, 0.8686], ["O", 0.8894, 0.0818, 0.6131], ["Si", 0.1085, 0.6481, 0.4919], ["O", 0.2366, 0.6696, 0.7328], ["O", 0.8975, 0.3724, 0.8371], ["O", 0.0017, 0.9704, 0.693], ["Si", 0.7948, 0.3908, 0.8707], ["O", 0.7856, 0.5671, 0.7459], ["O", 0.3359, 0.373, 0.8493], ["O", 0.5879, 0.9649, 0.8988], ["Sc", 0.7083, 0.2949, 0.7931], ["Sc", 0.192, 0.0204, 0.7867], ["O", 0.0301, 0.0586, 0.8118], ["Sc", 0.848, 0.2371, 0.9568], ["O", 0.3388, 0.2174, 0.7082], ["Sc", 0.9443, 0.1279, 0.6668], ["Sc", 0.8887, 0.8608, 0.5027], ["O", 0.1234, 0.1244, 0.4497]]}, "structure_after_r2scan": {"lattice_angstrom": [[11.361, 0.0, 0.0], [0.0, 11.361, 0.0], [0.0, 0.0, 33.573]], "sites_fractional": [["Ge", 0.0245, 0.0205, 0.421], ["Ge", 0.2292, 0.2303, 0.4228], ["Ge", 0.9873, 0.4857, 0.4184], ["Ge", 0.274, 0.7842, 0.427], ["Ge", 0.4721, 0.0026, 0.423], ["Ge", 0.7694, 0.2769, 0.4195], ["Ge", 0.5198, 0.5016, 0.4228], ["Ge", 0.7282, 0.7323, 0.4282], ["Ge", 0.1242, 0.3712, 0.3797], ["Ge", 0.3641, 0.1231, 0.3776], ["Ge", 0.1342, 0.8808, 0.3806], ["Ge", 0.373, 0.627, 0.3867], ["Ge", 0.6258, 0.3761, 0.3769], ["Ge", 0.8781, 0.1271, 0.3818], ["Ge", 0.6227, 0.8828, 0.3875], ["Ge", 0.8701, 0.6318, 0.3826], ["Ge", 0.9991, 0.2493, 0.3374], ["Ge", 0.2483, 0.999, 0.3351], ["Ge", 0.0021, 0.7523, 0.34], ["Ge", 0.2522, 0.5022, 0.3402], ["Ge", 0.4971, 0.2473, 0.3378], ["Ge", 0.7493, 0.9991, 0.3408], ["Ge", 0.5022, 0.7506, 0.3418], ["Ge", 0.7527, 0.5049, 0.3374], ["Ge", 0.125, 0.125, 0.2961], ["Ge", 0.375, 0.375, 0.2961], ["Ge", 0.125, 0.625, 0.2961], ["Ge", 0.375, 0.875, 0.2961], ["Ge", 0.625, 0.125, 0.2961], ["Ge", 0.875, 0.375, 0.2961], ["Ge", 0.625, 0.625, 0.2961], ["Ge", 0.875, 0.875, 0.2961], ["Ge", 0.0, 0.0, 0.2538], ["Ge", 0.25, 0.25, 0.2538], ["Ge", 0.0, 0.5, 0.2538], ["Ge", 0.25, 0.75, 0.2538], ["Ge", 0.5, 0.0, 0.2538], ["Ge", 0.75, 0.25, 0.2538], ["Ge", 0.5, 0.5, 0.2538], ["Ge", 0.75, 0.75, 0.2538], ["Ge", 0.125, 0.375, 0.2115], ["Ge", 0.375, 0.125, 0.2115], ["Ge", 0.125, 0.875, 0.2115], ["Ge", 0.375, 0.625, 0.2115], ["Ge", 0.625, 0.375, 0.2115], ["Ge", 0.875, 0.125, 0.2115], ["Ge", 0.625, 0.875, 0.2115], ["Ge", 0.875, 0.625, 0.2115], ["Ge", 0.0, 0.25, 0.1692], ["Ge", 0.25, 0.0, 0.1692], ["Ge", 0.0, 0.75, 0.1692], ["Ge", 0.25, 0.5, 0.1692], ["Ge", 0.5, 0.25, 0.1692], ["Ge", 0.75, 0.0, 0.1692], ["Ge", 0.5, 0.75, 0.1692], ["Ge", 0.75, 0.5, 0.1692], ["Ge", 0.125, 0.125, 0.1269], ["Ge", 0.375, 0.375, 0.1269], ["Ge", 0.125, 0.625, 0.1269], ["Ge", 0.375, 0.875, 0.1269], ["Ge", 0.625, 0.125, 0.1269], ["Ge", 0.875, 0.375, 0.1269], ["Ge", 0.625, 0.625, 0.1269], ["Ge", 0.875, 0.875, 0.1269], ["Ge", 0.0055, 0.996, 0.0854], ["Ge", 0.2535, 0.2479, 0.0846], ["Ge", 0.0001, 0.5025, 0.0836], ["Ge", 0.2501, 0.7457, 0.0834], ["Ge", 0.5032, 0.9986, 0.0832], ["Ge", 0.7545, 0.2451, 0.0857], ["Ge", 0.4938, 0.5046, 0.0831], ["Ge", 0.7433, 0.7529, 0.0829], ["Ge", 0.1359, 0.3827, 0.0423], ["Ge", 0.3602, 0.1041, 0.0424], ["Ge", 0.121, 0.8659, 0.0419], ["Ge", 0.3717, 0.635, 0.035], ["Ge", 0.6169, 0.362, 0.0473], ["Ge", 0.8866, 0.1229, 0.0436], ["Ge", 0.6221, 0.8771, 0.0352], ["Ge", 0.8635, 0.621, 0.0427], ["Ge", 0.0456, 0.2261, 0.0052], ["Ge", 0.2304, 0.985, 0.9926], ["Ge", 0.9736, 0.7602, 0.002], ["Ge", 0.2766, 0.4729, 0.9939], ["Ge", 0.4834, 0.2421, 0.0055], ["Ge", 0.7789, 0.9893, 0.9983], ["Ge", 0.4607, 0.7935, 0.9889], ["Ge", 0.7414, 0.4802, 0.0074], ["Si", 0.6223, 0.8459, 0.8805], ["Sc", 0.4342, 0.3184, 0.7352], ["O", 0.4886, 0.4633, 0.7086], ["O", 0.1302, 0.0849, 0.7301], ["O", 0.8348, 0.3696, 0.9894], ["O", 0.3466, 0.9883, 0.7558], ["O", 0.5674, 0.2372, 0.6977], ["Sc", 0.4264, 0.0642, 0.923], ["O", 0.7582, 0.0898, 0.6823], ["O", 0.1086, 0.1137, 0.6518], ["O", 0.5871, 0.1358, 0.5299], ["O", 0.7937, 0.9441, 0.78], ["Sc", 0.6739, 0.5638, 0.4989], ["O", 0.6496, 0.3281, 0.8507], ["O", 0.1788, 0.3817, 0.5953], ["Sc", 0.3435, 0.5646, 0.7044], ["Sc", 0.1099, 0.1315, 0.9204], ["O", 0.6527, 0.6153, 0.6731], ["O", 0.598, 0.7027, 0.7864], ["Si", 0.5254, 0.4667, 0.5734], ["Sc", 0.4622, 0.1791, 0.5759], ["Sc", 0.5949, 0.7843, 0.687], ["O", 0.1661, 0.1359, 0.9879], ["O", 0.591, 0.5788, 0.5514], ["O", 0.0374, 0.3347, 0.5169], ["Sc", 0.1672, 0.2064, 0.5095], ["Sc", 0.8405, 0.6339, 0.692], ["O", 0.6692, 0.1243, 0.7548], ["O", 0.003, 0.2385, 0.9534], ["O", 0.6561, 0.5426, 0.9703], ["O", 0.9581, 0.4936, 0.7191], ["Sc", 0.292, 0.2001, 0.8476], ["Sc", 0.6887, 0.6488, 0.6149], ["Sc", 0.6857, 0.9983, 0.6237], ["O", 0.2519, 0.4542, 0.9431], ["O", 0.8893, 0.3724, 0.4403], ["O", 0.5637, 0.1251, 0.6211], ["O", 0.6363, 0.8202, 0.6319], ["Si", 0.1199, 0.0153, 0.6873], ["O", 0.7782, 0.2815, 0.9027], ["Sc", 0.8844, 0.8846, 0.7317], ["O", 0.0738, 0.5494, 0.4553], ["O", 0.9908, 0.7213, 0.5028], ["O", 0.5109, 0.2972, 0.788], ["O", 0.5521, 0.9793, 0.8005], ["Sc", 0.587, 0.5939, 0.9221], ["Si", 0.4105, 0.9566, 0.7972], ["O", 0.94, 0.9479, 0.5483], ["O", 0.284, 0.4947, 0.6558], ["O", 0.2939, 0.1893, 0.5475], ["O", 0.6033, 0.4637, 0.6147], ["O", 0.9896, 0.2672, 0.7025], ["O", 0.4282, 0.7309, 0.7035], ["Si", 0.8914, 0.3675, 0.7132], ["Sc", 0.5403, 0.2578, 0.4882], ["O", 0.8904, 0.8876, 0.9785], ["O", 0.5044, 0.1973, 0.9539], ["Si", 0.3065, 0.4201, 0.6161], ["Si", 0.6851, 0.0276, 0.7917], ["O", 0.2177, 0.9164, 0.6835], ["O", 0.3889, 0.4964, 0.5856], ["O", 0.3764, 0.8925, 0.4446], ["Sc", 0.0746, 0.4594, 0.5551], ["O", 0.9644, 0.9296, 0.4556], ["O", 0.2821, 0.2777, 0.4688], ["O", 0.2893, 0.1721, 0.914], ["O", 0.2106, 0.7318, 0.471], ["O", 0.283, 0.4228, 0.7476], ["O", 0.8293, 0.1518, 0.5371], ["O", 0.4906, 0.4567, 0.8973], ["O", 0.3952, 0.8111, 0.7957], ["Si", 0.6368, 0.1128, 0.7064], ["O", 0.7653, 0.8024, 0.7045], ["O", 0.7996, 0.4626, 0.5183], ["Sc", 0.8181, 0.6981, 0.8688], ["Sc", 0.3814, 0.3445, 0.9246], ["Sc", 0.6389, 0.1637, 0.8799], ["O", 0.6979, 0.9745, 0.568], ["Sc", 0.6246, 0.4343, 0.6727], ["O", 0.0292, 0.7197, 0.9559], ["O", 0.1592, 0.9608, 0.943], ["O", 0.966, 0.0299, 0.8981], ["O", 0.5235, 0.7605, 0.8579], ["Sc", 0.1683, 0.2629, 0.7342], ["O", 0.9742, 0.7301, 0.7331], ["O", 0.6866, 0.7465, 0.909], ["O", 0.0845, 0.6129, 0.7912], ["O", 0.3804, 0.9313, 0.9705], ["O", 0.4763, 0.7142, 0.9458], ["O", 0.5229, 0.3426, 0.5491], ["O", 0.7537, 0.5221, 0.886], ["Sc", 0.2069, 0.1757, 0.6014], ["Si", 0.0995, 0.7137, 0.7567], ["O", 0.7406, 0.9795, 0.4909], ["O", 0.0604, 0.1426, 0.5632], ["O", 0.4005, 0.3687, 0.9883], ["O", 0.8151, 0.6315, 0.8135], ["O", 0.5003, 0.1239, 0.4535], ["O", 0.4103, 0.5856, 0.8164], ["O", 0.6278, 0.6106, 0.4361], ["Sc", 0.8988, 0.965, 0.8472], ["O", 0.7368, 0.8695, 0.8523], ["Sc", 0.9327, 0.5021, 0.7807], ["O", 0.8359, 0.3401, 0.7577], ["O", 0.5382, 0.4389, 0.4712], ["O", 0.8455, 0.6338, 0.6327], ["Sc", 0.488, 0.4244, 0.8358], ["O", 0.7416, 0.081, 0.9581], ["O", 0.3683, 0.2904, 0.6226], ["O", 0.7906, 0.3771, 0.6797], ["O", 0.5492, 0.005, 0.694], ["O", 0.9547, 0.8073, 0.8722], ["O", 0.6393, 0.4814, 0.801], ["O", 0.3388, 0.0738, 0.6154], ["O", 0.7261, 0.1125, 0.8289], ["O", 0.7566, 0.7256, 0.4801], ["O", 0.0716, 0.3844, 0.7878], ["Sc", 0.8614, 0.3162, 0.5025], ["Si", 0.4798, 0.7093, 0.8145], ["Sc", 0.423, 0.1304, 0.6619], ["Sc", 0.3035, 0.8338, 0.7261], ["O", 0.4721, 0.1877, 0.8751], ["Sc", 0.0113, 0.8716, 0.9254], ["Si", 0.7075, 0.0556, 0.5288], ["O", 0.14, 0.8468, 0.7695], ["O", 0.196, 0.1986, 0.7924], ["O", 0.1545, 0.5752, 0.5271], ["O", 0.3248, 0.0189, 0.83], ["Si", 0.9317, 0.0775, 0.5655], ["Sc", 0.2217, 0.4776, 0.799], ["O", 0.7162, 0.2542, 0.4687], ["Sc", 0.0245, 0.2399, 0.821], ["Si", 0.6994, 0.6009, 0.7851], ["O", 0.1195, 0.218, 0.8675], ["O", 0.8738, 0.0871, 0.6106], ["Si", 0.1036, 0.6506, 0.4894], ["O", 0.213, 0.672, 0.7301], ["O", 0.8737, 0.3708, 0.8359], ["O", 0.9788, 0.9755, 0.6898], ["Si", 0.7717, 0.3895, 0.8695], ["O", 0.7627, 0.5739, 0.7441], ["O", 0.3143, 0.3746, 0.8395], ["O", 0.5685, 0.9704, 0.8966], ["Sc", 0.6868, 0.3022, 0.7909], ["Sc", 0.1681, 0.0222, 0.7847], ["O", 0.0074, 0.0587, 0.8116], ["Sc", 0.8296, 0.2345, 0.9553], ["O", 0.3174, 0.2184, 0.7056], ["Sc", 0.9239, 0.1341, 0.6644], ["Sc", 0.8817, 0.8617, 0.501], ["O", 0.1187, 0.1295, 0.4471]]}, "definitions": "The barrier for holes is the channel's valence edge less the insulator's, and that for electrons is the insulator's conduction edge less the channel's. By our own rule, the glass's valence edge passes over one filled level for every 20 anions, which in oxides usually puts it 0.2 to 0.7 eV under the highest, and with nitrogen can put it further. Its conduction edge passes over up to as many empty levels that are spread over fewer than ten atoms.", "run_times": ["r²SCAN and HSE06 on the channel's crystal in our DFT code (8 atoms): 44 s on 16 vCPUs (Intel Xeon).", "melt, quench and vibrations of the glass with PET-MAD, 6 runs (106 atoms): 912 to 1,011 s each on 4 vCPUs (Intel Xeon).", "r²SCAN relaxation of the glass in our DFT code, 6 runs (106 atoms): 208 to 504 s each on 16 vCPUs (AMD EPYC, Intel Xeon).", "levels of the glass in our DFT code, once with HSE06 and twice with dielectric-dependent PBE0, 6 runs (106 atoms): 251 to 939 s each on 16 vCPUs (AMD EPYC, Intel Xeon).", "melt and quench of the insulator on the channel with PET-MAD, 10 runs (239 atoms): 622 to 2,443 s each on 16 vCPUs (AMD EPYC, Intel Xeon).", "r²SCAN relaxation of the stack in our DFT code, 10 runs (239 atoms): 214 to 641 s each on 16 vCPUs (AMD EPYC, Intel Xeon)."]}